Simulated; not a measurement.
{"film": "amorphous In–Ga–Zn oxide (In:Ga:Zn = 1:2:1)", "defect": "two H in an oxygen vacancy", "method": "Plane-wave PAW DFT in VASP 6.6.1, with the potentials In_d, Ga_d_GW, Zn, O and H, at 450 eV, in a periodic amorphous cell of about 72 metal atoms, made self-consistent at the one k-point (¼, ¼, ¼). Each run begins with a rough one in PBEsol, which in a charged cell gives a BRMIX warning, as it starts from neutral atoms. Every run is a single point at a structure that r²SCAN relaxed in our DFT code, in a cell that a learned potential had quenched. A defect's structure is a minimum from a search about one site. It needn't be the lowest there, nor its charge the stable one. The cell has one defect for about 100 O, and a uniform background cancels any charge. Its O are matched to the perfect film's by the least movement, which also names any vacant site, and a distance from the defect is from the nearest of that site and its H. r²SCAN and LAK are meta-GGAs, and HSE06 is a screened hybrid. A quadrupole coupling, as NMR sees it, is C_Q = eQV_zz/h, where V_zz is the largest principal value in size of the electric field gradient at the nucleus, with the atoms at rest and no spin. η is that tensor's asymmetry, from 0 to 1, and near 1 the sign of C_Q means little. Q is 2.85783 for ²H, −25.58 for ¹⁷O, 772 for ¹¹⁵In, 107 for ⁷¹Ga and 122 for ⁶⁷Zn, in mb (Pyykkö, Mol. Phys. 116, 1328, 2018), the last good to 8%. The cores are frozen, so their polarisation is left out. The atoms described are any H, any hydroxyl's O, the nearest metal to any H on metal and, where electrons are trapped, the nearby metal or pair of metals whose spheres gain most s electrons in r²SCAN. Beside an H, those must also match the metals that hold the electrons in our DFT code. If that leaves no O or no metal, the most changed one is added, which is that within 4 Å whose 1s level the defect moves most, up or down. In, Ga and Zn count as bonded to O within 2.65, 2.35 and 2.5 Å, and to H within 2.45, 2.2 and 2.25, and H to O within 1.3.", "film's_making": "The film is modelled by 8 cubic, periodic and stoichiometric cells of 171 atoms, with no surface and no hydrogen of their own. A learned potential cooled each from a melt, at 10 K/ps from 1,900 to 700 K, at no pressure. r²SCAN relaxed the cells to zero pressure, though a cube keeps a shear stress of about 1 GPa, and aged them: it put a vacancy (neutral, and +2) or a proton at each O, or a hydride beside each metal atom, relaxed, undid that and relaxed again, and kept any form that was over 0.04 eV lower with no O–O or metal–metal bond. A wider search can still find lower ones. A sputtered or ALD film isn't made so, and its structure may differ.", "known_errors": "Against PySCF's r²SCAN with all electrons in 11 small molecules, the gradients at In, Ga and Zn were on average 10 to 12% too small with the usual potentials, and 2 to 4% with semicore ones, which free the next s and p shells. With either they were about 4% too small at O, and 3% too large at H. In four cells of amorphous InGaZnO₄, semicore potentials raised In's by 10%, Ga's by 9% and Zn's by 4%. No value here is corrected for that. In five defects' cells with the usual potentials, a cutoff of 600 eV or four k-points moved an element's in r²SCAN by under 1% on average. No larger cell was tried, and no second code has repeated a film.", "lab_check": "Against seven measured couplings of Zn, Ga and O in crystalline oxides and hydroxides, r²SCAN's median miss was 20%, which misses our bar of 15%, LAK's 20% and HSE06's 18%. r²SCAN's were 20 to 26% too small at three Ga, 43% at the one Zn, and up to 17% too large at three O. With semicore potentials, which we tried afterwards, its median miss was 18%. We found none at In or H, or in a film.", "series": "Quadrupole couplings: pairs of H in oxygen vacancies in amorphous In–Ga–Zn oxide (In:Ga:Zn = 1:2:1)", "cell": {"name": "cell 7, site 159", "atoms_with_no_defect": "In18 Ga36 Zn18 O99", "side_Å": 12.81, "film's_density_g/cm³": 5.66}, "charge": "0", "hydrogen_is": "two H on metals", "metals_about_the_vacant_site_in_the_perfect_film": "Ga2Zn", "atoms_within_4_Å_of_the_defect_or_described_below,_by_their_numbers_in_this_cell,_xyz_in_Å": "the vacant site: -0.01 0.43 -0.30; H 170: 0.00 0.00 0.00; H 171: 0.65 0.77 -2.74; Ga 30: 1.00 2.11 -2.06; Ga 45: -1.30 -0.50 -0.82; Zn 56: 0.29 -1.37 1.50; Zn 55: 1.15 -1.36 -3.00; O 132: -0.56 0.09 2.57; O 141: 2.37 -0.87 -1.58; O 117: -1.97 0.41 -2.34; O 161: 1.00 1.08 -5.39; O 115: -1.14 -2.45 0.29; O 122: -2.69 0.13 0.37; Zn 67: -0.86 1.44 -4.91; O 83: -0.35 3.02 -1.17; O 106: -0.64 -1.74 -2.10; O 124: 1.22 3.42 -3.44; O 121: 2.53 2.14 -1.05; Ga 40: -2.11 0.90 1.93; O 162: 0.67 -1.55 -4.80; Ga 33: -0.33 3.40 0.63; O 77: 1.88 -2.47 0.85; Ga 31: 1.75 2.70 -5.12; Zn 57: -1.84 -1.30 -3.56; O 125: 1.32 3.03 1.39; O 156: -1.74 2.71 1.62; In 15: 3.79 0.52 -1.03; Ga 20: -0.36 -3.39 -1.15; O 78: -1.79 -0.16 -5.24; O 168: -1.61 3.17 -4.38; Ga 25: 1.90 -0.72 -5.90; Ga 21: 2.76 -2.56 -0.92; O 148: 3.48 -1.08 -4.71; In 11: -0.99 4.37 -2.72", "about_this_form": ["The film doesn't go back once this defect is undone, so its changes include a lasting rearrangement."], "nuclei": [{"nucleus": "²H of atom 170", "is": "an H on metal", "neighbours_(and_how_many_O_each_metal_has)": "Ga at 1.62 Å (4 O), Zn at 2.05 Å (4 O); nearest O at 2.63 and 2.72 Å", "C_Q_MHz": {"r²SCAN": 0.057, "LAK": 0.059, "HSE06": 0.058}, "η": {"r²SCAN": 0.29, "LAK": 0.28, "HSE06": 0.31}}, {"nucleus": "²H of atom 171", "is": "an H on metal", "neighbours_(and_how_many_O_each_metal_has)": "Ga at 1.54 Å (3 O), Zn at 2.20 Å (4 O); nearest O at 2.65 and 2.67 Å", "C_Q_MHz": {"r²SCAN": 0.086, "LAK": 0.09, "HSE06": 0.087}, "η": {"r²SCAN": 0.06, "LAK": 0.06, "HSE06": 0.06}}, {"nucleus": "¹⁷O of atom 161", "is": "the most changed O within 4 Å", "neighbours_(and_how_many_O_each_metal_has)": "Ga at 1.80 Å (4 O), Zn at 1.96 Å (3 O), Ga at 2.07 Å (6 O)", "from_the_defect_Å": 2.69, "in_the_perfect_film": "Ga at 1.93 Å (4 O), Ga at 1.95 Å (4 O), Zn at 2.02 Å (4 O), Zn at 2.15 Å (4 O)", "moved_from_there_Å": 1.98, "in_the_perfect_film_in_r²SCAN": {"C_Q_MHz": -4.2, "η": 0.21}, "C_Q_MHz": {"r²SCAN": 5.45, "LAK": 5.11, "HSE06": 5.6}, "η": {"r²SCAN": 0.54, "LAK": 0.56, "HSE06": 0.54}}, {"nucleus": "⁷¹Ga of atom 45", "is": "the nearest metal to an H on metal", "neighbours": "O at 1.89, 1.90, 1.93 and 2.25 Å; H at 1.62 Å; nearest metal Zn at 2.91 Å", "from_the_defect_Å": 1.62, "in_the_perfect_film": "O at 1.84, 1.91, 1.92, 1.97 and 2.14 Å; nearest metal Ga at 2.92 Å", "moved_from_there_Å": 0.34, "in_the_perfect_film_in_r²SCAN": {"C_Q_MHz": 14.8, "η": 0.32}, "C_Q_MHz": {"r²SCAN": 25.6, "LAK": 25.8, "HSE06": 26.5}, "η": {"r²SCAN": 0.39, "LAK": 0.38, "HSE06": 0.39}}, {"nucleus": "⁷¹Ga of atom 30", "is": "the nearest metal to an H on metal", "neighbours": "O at 1.83, 1.86 and 1.92 Å; H at 1.54 Å; nearest metal In at 3.09 Å", "from_the_defect_Å": 1.54, "in_the_perfect_film": "O at 1.82, 1.85, 1.87 and 1.93 Å; nearest metal Ga at 2.88 Å", "moved_from_there_Å": 0.74, "in_the_perfect_film_in_r²SCAN": {"C_Q_MHz": -11.0, "η": 0.28}, "C_Q_MHz": {"r²SCAN": -25.9, "LAK": -26.0, "HSE06": -26.4}, "η": {"r²SCAN": 0.57, "LAK": 0.58, "HSE06": 0.6}}], "other_atoms_within_4_Å": {"columns": "the atom (and its neighbours), its distance from the defect in Å, C_Q in MHz in the perfect film in r²SCAN, the same here in r²SCAN, LAK and HSE06, and η here in r²SCAN", "rows": ["Zn 56 (4 O and 1 H, was 6 O) 2.05 -21.4 18.6 19.0 19.0 0.65", "Zn 55 (4 O and 1 H, was 4 O) 2.20 -36.7 -33.5 -34.0 -35.1 0.97", "O 132 (Ga2Zn) 2.63 5.61 5.65 5.26 5.85 0.35", "O 141 (InGaZn) 2.64 5.81 5.39 5.02 5.56 0.33", "O 117 (Ga2Zn, was Ga2Zn2) 2.67 3.62 -4.20 -3.96 -4.38 0.73", "O 115 (Ga3Zn) 2.72 3.41 4.03 3.86 4.13 0.01", "O 122 (Ga3) 2.72 5.75 5.76 5.40 5.95 0.16", "Zn 67 (3 O, was 4 O) 2.72 -22.5 44.5 45.7 45.3 0.18", "O 83 (InGa2) 2.75 5.75 5.74 5.40 5.94 0.45", "O 106 (Ga2Zn2) 2.80 1.05 1.10 1.00 1.22 0.44", "O 124 (In2Ga2, was In2Ga) 2.80 5.23 2.61 2.41 2.76 0.51", "O 121 (InGa2) 2.88 3.84 5.20 4.72 5.47 0.56", "Ga 40 (4 O) 3.00 10.0 7.5 7.5 7.6 0.84", "O 162 (InGaZn) 3.10 5.37 5.54 5.23 5.72 0.52", "Ga 33 (4 O) 3.13 13.2 8.0 8.0 8.3 0.07", "O 77 (InGa2Zn) 3.22 1.06 0.92 -0.87 1.02 0.99", "Ga 31 (4 O) 3.25 -20.5 10.8 10.8 11.5 0.71", "Zn 57 (5 O) 3.34 -22.1 23.3 23.9 23.5 0.66", "O 125 (Ga2Zn) 3.37 5.57 4.88 4.49 5.06 0.69", "O 156 (Ga2Zn) 3.45 5.39 5.62 5.17 5.85 0.56", "In 15 (5 O) 3.59 -84 -110 -109 -119 0.83", "Ga 20 (5 O, was 4 O) 3.60 -20.8 -11.2 -11.3 -11.7 0.96", "O 78 (InZn3) 3.61 -2.51 -2.21 -2.12 -2.26 0.57", "O 168 (InGaZn) 3.68 5.20 6.31 6.00 6.47 0.31", "Ga 25 (6 O, was 4 O) 3.71 -18.2 -29.7 -30.0 -30.8 0.31", "Ga 21 (5 O) 3.87 -9.5 14.4 14.4 14.7 0.86", "O 148 (InGaZn2, was InGaZn) 3.91 -3.81 4.45 4.26 4.57 0.51", "In 11 (7 O, was 6 O) 3.96 -124 -157 -156 -166 0.76"]}, "run_times": ["r²SCAN ground state, with core levels and field gradients, in VASP, 2 runs (171 to 172 atoms): 574 to 662 s each on 16 vCPUs (AMD EPYC).", "LAK ground state, with core levels and field gradients, in VASP (172 atoms): 728 s on 16 vCPUs (Intel Xeon).", "HSE06 ground state, with core levels and field gradients, in VASP (172 atoms): 3,956 s on 16 vCPUs (AMD EPYC)."]}